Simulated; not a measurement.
{"formula": "CaMg4In2", "space_group": "P4_2/mnm", "property": "optical response and colour of a metal", "method": {"name": "r²SCAN", "program": "dft", "known_error": "In our tests on 21 metals, its reflectance near 633 nm missed the measured one by 4 percentage points in the median, but by 19 to 28 in copper, TiN and AuAl₂, and in an earlier test by 38 in VN."}, "notes": ["The spectrum is that of independent particles, without local fields or spin–orbit coupling. The free electrons' damping isn't calculated, but taken as 0.1 eV. The transitions between bands are smeared by 0.1 eV, and their lifetimes, which would smooth peaks and dips, are left out.", "A reflectance is a flat surface's at normal incidence, and the colour is that of its mirror reflection in daylight. They and ε are means over polarisations. The film is free-standing and has that mean ε, and the sunlight is AM1.5G. The sphere is far smaller than the wavelength, and a value for a range is a mean over photon energy. The dip is the lowest clear local minimum from 390 to 750 nm, and its place is only rough.", "The lowest plasmon is taken as the first energy at which ε₁ rises through zero with an ε₂ under 2, or under 5 if that zero is sharp. The strongest peak of energy loss can lie far higher. Over 8 eV ε₁ often grazes zero, so the plasmon can be many eV wide, and another zero could have counted. Its energy hasn't been tested against measurement."], "structure": {"cell": {"a": 8.598, "c": 4.764}, "sites": [["Ca", "2a", 0, 0, 0], ["Mg", "8i", 0.1508, 0.5995, 0], ["In", "4f", 0.2858, 0.2858, 0]], "relaxed_in": "r²SCAN", "starting_structure": "a calculated one from the Alexandria database"}, "values": {"unscreened_plasma_energy_of_free_electrons_eV": 3.51, "least_unscreened_plasma_energy_over_polarisations_eV": 3.34, "polarisation_of_plasmon_and_onset": "along c", "lowest_plasmon_eV": 11.07, "interband_onset_eV": null, "reflectance_percent": {"450 nm": 70, "550 nm": 70, "633 nm": 67, "650 nm": 68}, "permittivity_at_633_nm": {"ε1": -12, "ε2": 22}, "dip_in_reflectance": {"wavelength_nm": 620, "reflectance_percent": 67}, "interband_ε2": {"0.5 eV": 93, "0.75 eV": 73, "1 eV": 50, "1.25 eV": 48, "1.5 eV": 37, "2 eV": 22, "3 eV": 9.0, "5 eV": 2.8}, "plasmonic_quality_−ε1/ε2_at_633_nm": 0.52, "colour_CIELAB": {"L*": 87, "a*": -2, "b*": 0, "C*": 2}, "sunlight_absorbed_by_an_opaque_piece_percent": 29, "daylight_through_a_10_nm_film_percent": 19, "width_of_hyperbolic_range_eV": 0.0, "absorption_of_a_small_sphere_in_water_um2_per_um3": {"400 to 700 nm": 13, "700 to 1350 nm": 3.3}, "mean_interband_ε2_from_800_to_2500_nm": 58}, "ground_state": {"method": "r²SCAN", "program": "dft", "energy_above_hull_meV_per_atom": 22, "magnetic_order": "none"}, "notes_on_the_results": {"notes": ["The free electrons' plasma energy is 3.51 eV (3.3 across c and 3.8 along c). The plasmon is given for light polarised along c, where the crystal conducts best. That polarisation's ε₁ first rises through zero at 1.06 eV, but with an ε₂ of 36 that is too damped to count as a plasmon. The lowest zero that is sharp, or has little loss, is the plasmon at 11.07 eV.", "For light polarised along c, the ε₂ of the transitions between bands is already over 1 at 0.3 eV, the lowest energy that is looked at, so no onset is given. A clear window, in which it stays under 1 just above the plasmon, is looked for only where the plasmon lies under 5 eV.", "The absorption of a small sphere of it in water has no strong, clear peak between 0.5 and 5 eV, but rises to 173 μm² per μm³ by 5 eV. The sphere's plasmon needs ε₁ near −3.5 and a small ε₂.", "From 1.07 eV to 1.50 eV, ε₁ is negative for one polarisation and positive for another, and that is the widest of several such stretches. But to count as hyperbolic it has to be larger in size than ε₂ in both, and no such range is 0.05 eV wide. Within that stretch it comes nearest at 1.40 eV, where ε is −26 + 41i across c and 4.7 + 39i along c."]}, "run_times": {"this_property": ["r²SCAN single point with independent-particle optics (14 atoms, 225 k-points, 186 bands, k·p interpolation between the k-points): 2.3 min on 4 vCPUs (AMD EPYC)."]}}